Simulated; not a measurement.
{"reaction": "[Co(NH₃)₂(H₂O)₄]²⁺ + NH₃ ⇌ [Co(NH₃)₃(H₂O)₃]²⁺ + H₂O", "what": "Binding of NH₃, to give Co(II) with 3 × ammonia, at a net charge of +2", "ligand": {"name": "ammonia", "as_a_neutral_molecule": "NH₃", "SMILES_without_its_movable_protons,_and_with_its_donors_numbered": "[NH3:1]"}, "about": "An equilibrium in water at 25 °C and infinite dilution, of the sort that decides what wet etches, cleans and polishes dissolve and keep in solution. A complex here has one central atom, and is given in its lowest form found, with whatever number of bound waters that has. Ions and ligands are crossed to fill series, so many of these species would really precipitate, polymerise or react further, or form too slowly to be seen, and none of that is considered.", "series": ["Binding of NH₃, to give M(II) with 3 × ammonia, at a net charge of +2", "Binding of L, with a charge of 0, to give Co(II) with 3 × L, at a net charge of +2", "Binding of NH₃, to give Co(II) with n × ammonia, at a net charge of +2"], "method": {"solvent": "There are two models of the water, both inside a continuum. The fuller one gives each solute 12 explicit outer waters, beyond any that are bound to its centre. The other has no outer waters. The continuum has no hydrogen bonds, and hydrates small or highly charged ions too weakly, so without outer waters a reaction that neutralises charge is often too favourable by many powers of ten.", "structures": "The learned potential OrbMol-v2, with a cheap continuum and corrections from DFT, searched the number of bound waters, the donors, the protons' places, the shape and the conformation. The lowest forms were then relaxed in B3LYP-D4 by PySCF, in C-PCM water with SMD's radii, with def2-SVP on H to F, def2-TZVP on heavier atoms (less the main groups' f functions), and diffuse functions on N, chalcogens and halogens. They were ranked by their free energy in ωB97M-V, the main method, less 8 kJ/mol for each bound water, which is our estimate of its gain from outer waters. The lowest was given outer waters, as were any close second and any likely form with one or two more bound waters, which may last only among outer ones. The lowest of those was then taken, by that method and the potential's vibrations, or by DFT's own where those were in doubt. It's used in every method. The model with no outer waters uses the form from which that cluster was begun, which needn't be its own lowest. Except under its clusters, a species is described below as it is with no outer waters.", "outer_waters": "The learned potential searched about 250 arrangements of the outer waters on that form, and B3LYP-D4 relaxed the whole of the likeliest cluster in which the solute keeps its protons and ligands. Its vibrations are from one-sided differences of DFT's forces, less the potential's estimate of their anharmonic error. A solute X has the chemical potential of X(H₂O)₁₂, less that of (H₂O)₁₂ at a twelfth of the liquid's concentration. One minimum so stands for the liquid's many arrangements. Bound waters may come off as it relaxes, which leaves more than 12 outer ones, and those further ones are subtracted at water's own chemical potential. The solute's conformation isn't searched again among the waters, so it may keep an inner hydrogen bond that they would really open. A free ligand, or an ion with only water's ligands, usually has the mean of two or three independent searches. Any CCSD(T) value with outer waters is ωB97M-V's, plus what CCSD(T) changes in the reaction without them, in which each proton is for this counted as H₃O⁺ less H₂O. There is none if a species has another form among the waters.", "free_energies": "All methods share the terms for nuclear motion: a rigid rotor with B3LYP-D4's unscaled harmonic vibrations, from differences of its forces, with Grimme's free-rotor entropy for modes under about 100 cm⁻¹. Small imaginary wavenumbers, which waters' nearly free turns often give, count as real. The terms include the spin's multiplicity and the symmetry number, which for a complex and its clusters is that of its donors on the nearest ideal polyhedron, halved if it's chiral and its ligand isn't. A linear complex has the whole molecule's, if that is larger. Other forms, conformers and orbital degeneracy aren't counted. Solutes are at 1 mol/L, and water is the pure liquid.", "energies": "Final energies are single points by PySCF, in the def2-TZVPD basis with density fitting, in SMD's continuum of water at 25 °C, with SMD18's radii for Br and I and at least 2 Å for each metal. Elements past Kr have def2's scalar-relativistic core potentials, and there is no other relativity, no spin–orbit coupling and no counterpoise correction. The second continuum is C-PCM, with 1.2 times the van der Waals radii (1.32 Å for H, and at least 2.4 Å for metals) and no surface tensions. The values in a vacuum are on the same structures. There most ions with two or more negative charges don't bind their last electrons, which only the basis holds in. Open shells are unrestricted. Several fillings of the centre's open shell were tried where its levels lie close.", "water": "With outer waters, a water molecule's chemical potential is the step from (H₂O)₁₂ to (H₂O)₁₃, by the means of about 16 searches of each. Without them, it's that of one molecule in the continuum, at 55.34 mol/L.", "properties": "Charges, spins and Wiberg's bond orders are of ωB97M-V's orbitals in SMD, in intrinsic atomic orbitals that are built on the free atoms' Hartree–Fock orbitals. The frontier levels are that calculation's too, where the lowest empty one is often a diffuse state, and the dipole is about the centre of mass.", "tests": "Of 464 species that were searched again with twice the starts, 13 came out over 14 kJ/mol lower with outer waters, which is 2.5 powers of ten in a constant, and 13 as much higher. The largest fall was 25 kJ/mol. Of 925 searches of outer waters on ions that had several, 1 ended over 25 kJ/mol above their middle one, or the lower of two. Such a stray is left out, but wouldn't be noticed in a complex with a ligand, which nearly always has only one. In 189 reactions with no outer waters, ωB97M-V/def2-QZVPPD was 2.9 kJ/mol from the main method on average (4.2% of their free energies' mean size). In 189 reactions with no outer waters, ωB97M-V by Psi4 was 0.9 kJ/mol from the main method on average (1.3% of their free energies' mean size).", "runs": "The runs below include those on rival forms, whose warnings needn't apply to the forms that are used."}, "results": [{"model": "with 12 outer waters", "equation": "[Co(NH₃)₂(H₂O)₄]²⁺ + NH₃ ⇌ [Co(NH₃)₃(H₂O)₃]²⁺ + H₂O", "known_error": "Against 553 binding constants that were measured, or follow from measured constants, ωB97M-V's values with 12 outer waters were 2.5 powers of ten off on average (50% of their mean size), with a mean error of +1.8. The other methods' average misses were: PBE0-D3(BJ) 3.3, r²SCAN-D4 2.9, CCSD(T) 2.5 (on 131). Between like-charged cases that differ only in the ion or the ligand, the 2741 changes were off by 67% of their measured mean size, and 92% of the 1754 of a power of ten or more had the right sign. Within one oxidation state, the 2708 changes were off by 67% of their measured mean size, and 92% of the 1736 of a power of ten or more had the right sign. The check of ωB97M-V, whose marks were 2 powers of ten, 50% and 85%, was missed. For the 270 with a ligand that we class, like this one, as binding by one donor, the mean error was +0.3, with a standard deviation of 1.9. For the 78 with this case's charges, the mean error was +2.4, with a standard deviation of 1.8. For the 52 with this ion, the mean error was +2.8, with a standard deviation of 2.4. For the 23 with this ligand, the mean error was +1.3, with a standard deviation of 1.1.", "scatter": "Independent searches of one solute's outer waters scatter by about 6 kJ/mol, which here is a standard deviation of about 1.5 in the value.", "log₁₀ K of binding": {"ωB97M-V": 2.6, "PBE0-D3(BJ)": 2.3, "r²SCAN-D4": 2.2}, "agreement": "The 3 methods agree in sign, and span 0.4, or 15% of ωB97M-V's value. They share the structures and the model of the water, whose errors aren't in that spread."}, {"model": "with no outer waters", "equation": "[Co(NH₃)₂(H₂O)₄]²⁺ + NH₃ ⇌ [Co(NH₃)₃(H₂O)₃]²⁺ + H₂O", "known_error": "Against 553 binding constants that were measured, or follow from measured constants, ωB97M-V's values with no outer waters were 9.3 powers of ten off on average (185% of their mean size), with a mean error of +9.3. The other methods' average misses were: PBE0-D3(BJ) 10.0, r²SCAN-D4 10.1, LC-ωPBE-D3(BJ) 10.4, CCSD(T) 9.1 (on 188). Between like-charged cases that differ only in the ion or the ligand, the 2741 changes were off by 121% of their measured mean size, and 93% of the 1754 of a power of ten or more had the right sign. Within one oxidation state, the 2708 changes were off by 120% of their measured mean size, and 93% of the 1736 of a power of ten or more had the right sign. The check of ωB97M-V, whose marks were 2 powers of ten, 50% and 85%, was missed. For the 270 with a ligand that we class, like this one, as binding by one donor, the mean error was +6.9, with a standard deviation of 5.1. For the 78 with this case's charges, the mean error was +4.3, with a standard deviation of 3.5. For the 52 with this ion, the mean error was +7.8, with a standard deviation of 5.1. For the 23 with this ligand, the mean error was +3.0, with a standard deviation of 1.5.", "log₁₀ K of binding": {"ωB97M-V": 3.6, "PBE0-D3(BJ)": 4.3, "r²SCAN-D4": 3.8, "LC-ωPBE-D3(BJ)": 4.6}, "agreement": "The 4 methods agree in sign, and span 1.0, or 28% of ωB97M-V's value. They share the structures and the model of the water, whose errors aren't in that spread.", "in_another_continuum": {"ωB97M-V in C-PCM": 3.8}}], "free_energy's_parts_kJ_per_mol": {"ωB97M-V energy in a vacuum": -46.4, "ωB97M-V SMD solvation": 14.0, "B3LYP-D4 nuclear motion, with spin and symmetry": 11.5, "total with no outer waters": -20.8, "ωB97M-V change to the model with outer waters": 6.1, "total with 12 outer waters": -14.7}, "species": [{"species": "[Co(NH₃)₂(H₂O)₄]²⁺", "spin": "quartet", "spins_tried": ["quartet"], "ωB97M-V_⟨S²⟩": 3.755, "coordination_number": 6, "shape": "octahedral", "opposite_each_other": ["H₂O and H₂O", "H₂O and NH₃", "H₂O and NH₃"], "bonds_to_the_centre": [{"donor": "NH₃", "B3LYP-D4_lengths_Å": [2.131, 2.133], "ωB97M-V_bond_orders": [0.22, 0.22]}, {"donor": "H₂O", "B3LYP-D4_lengths_Å": [2.155, 2.157, 2.16, 2.167], "ωB97M-V_bond_orders": [0.15, 0.14, 0.14, 0.14]}], "ωB97M-V_charges_e": {"Co": 1.41, "NH₃, on average": 0.13, "H₂O, on average": 0.08}, "ωB97M-V_spin_on_the_centre": 2.79, "most_positive_proton": {"on": "O", "ωB97M-V_charge_e": 0.433, "B3LYP-D4_bond_length_Å": 0.971}, "ωB97M-V_levels_eV": {"highest filled": -9.973, "lowest empty": 0.431}, "ωB97M-V_dipole_D": 3.7, "ωB97M-V_SMD_solvation_energy_kJ_per_mol": -868.7, "B3LYP-D4_zero_point_energy_kJ_per_mol": 456.5, "symmetry_number": 2, "searched": {"relaxations by the learned potential": 528, "constitutions ranked by DFT": 19, "forms that DFT began to relax": 18}, "other_forms": [{"form": "[Co(NH₃)₂(H₂O)₃]²⁺", "spin": "quartet", "shape": "trigonal bipyramidal", "donors": {"NH₃": 2, "H₂O": 3}, "free_energy_above_it_with_no_outer_waters_kJ_per_mol": {"ωB97M-V": 10.0, "PBE0-D3(BJ)": 5.5, "r²SCAN-D4": 9.9, "LC-ωPBE-D3(BJ)": 3.8}}, {"form": "[Co(NH₃)₂(H₂O)₂]²⁺", "spin": "quartet", "shape": "tetrahedral", "donors": {"NH₃": 2, "H₂O": 2}, "free_energy_above_it_with_no_outer_waters_kJ_per_mol": {"ωB97M-V": 20.9, "PBE0-D3(BJ)": 11.5, "r²SCAN-D4": 21.5, "LC-ωPBE-D3(BJ)": 7.8}}], "its_clusters_with_outer_waters": [{"hydrogen_bonds_given_to_the_outer_waters": 10, "hydrogen_bonds_taken_from_them": 3, "ωB97M-V_charge_on_them_e": 0.43, "B3LYP-D4_bonds_to_the_centre_Å": {"NH₃": [2.138, 2.141], "H₂O": [2.135, 2.18, 2.187, 2.203]}, "ωB97M-V_chemical_potential_less_that_with_no_outer_waters_kJ_per_mol": -13.4}]}, {"species": "NH₃", "spin": "singlet", "most_positive_proton": {"on": "N", "ωB97M-V_charge_e": 0.304, "B3LYP-D4_bond_length_Å": 1.023}, "ωB97M-V_most_negative_donor's_charge_e": -0.91, "ωB97M-V_levels_eV": {"highest filled": -10.225, "lowest empty": 1.528}, "ωB97M-V_dipole_D": 2.06, "ωB97M-V_SMD_solvation_energy_kJ_per_mol": -13.8, "B3LYP-D4_zero_point_energy_kJ_per_mol": 88.7, "symmetry_number": 3, "searched": {"relaxations by the learned potential": 88, "constitutions ranked by DFT": 1, "forms that DFT began to relax": 1}, "its_clusters_with_outer_waters": [{"hydrogen_bonds_given_to_the_outer_waters": 0, "hydrogen_bonds_taken_from_them": 1, "ωB97M-V_charge_on_them_e": -0.11, "ωB97M-V_chemical_potential_less_that_with_no_outer_waters_kJ_per_mol": 13.4}, {"hydrogen_bonds_given_to_the_outer_waters": 0, "hydrogen_bonds_taken_from_them": 1, "ωB97M-V_charge_on_them_e": -0.12, "ωB97M-V_chemical_potential_less_that_with_no_outer_waters_kJ_per_mol": 7.4}, {"hydrogen_bonds_given_to_the_outer_waters": 1, "hydrogen_bonds_taken_from_them": 1, "ωB97M-V_charge_on_them_e": -0.1, "ωB97M-V_chemical_potential_less_that_with_no_outer_waters_kJ_per_mol": 12.0}]}, {"species": "[Co(NH₃)₃(H₂O)₃]²⁺", "spin": "quartet", "spins_tried": ["quartet", "doublet"], "ωB97M-V_⟨S²⟩": 3.755, "coordination_number": 6, "shape": "octahedral", "opposite_each_other": ["H₂O and NH₃", "H₂O and NH₃", "H₂O and NH₃"], "bonds_to_the_centre": [{"donor": "NH₃", "B3LYP-D4_lengths_Å": [2.138, 2.14, 2.152], "ωB97M-V_bond_orders": [0.21, 0.21, 0.21]}, {"donor": "H₂O", "B3LYP-D4_lengths_Å": [2.178, 2.195, 2.198], "ωB97M-V_bond_orders": [0.14, 0.13, 0.13]}], "ωB97M-V_charges_e": {"Co": 1.39, "NH₃, on average": 0.12, "H₂O, on average": 0.08}, "ωB97M-V_spin_on_the_centre": 2.78, "most_positive_proton": {"on": "O", "ωB97M-V_charge_e": 0.431, "B3LYP-D4_bond_length_Å": 0.971}, "ωB97M-V_levels_eV": {"highest filled": -9.935, "lowest empty": 0.504}, "ωB97M-V_dipole_D": 3.52, "ωB97M-V_SMD_solvation_energy_kJ_per_mol": -837.7, "B3LYP-D4_zero_point_energy_kJ_per_mol": 490.8, "symmetry_number": 3, "searched": {"relaxations by the learned potential": 1056, "constitutions ranked by DFT": 32, "forms that DFT began to relax": 37}, "other_forms": [{"form": "[Co(NH₃)₃(H₂O)₂]²⁺", "spin": "quartet", "shape": "trigonal bipyramidal", "donors": {"NH₃": 3, "H₂O": 2}, "free_energy_above_it_with_no_outer_waters_kJ_per_mol": {"ωB97M-V": 8.3, "PBE0-D3(BJ)": 2.9, "r²SCAN-D4": 6.2, "LC-ωPBE-D3(BJ)": 0.7}}, {"form": "[Co(NH₃)₃(H₂O)₃]²⁺", "spin": "doublet", "shape": "octahedral", "donors": {"NH₃": 3, "H₂O": 3}, "free_energy_above_it_with_no_outer_waters_kJ_per_mol": {"ωB97M-V": 36.2, "PBE0-D3(BJ)": 46.4, "r²SCAN-D4": 18.7, "LC-ωPBE-D3(BJ)": 23.2}}], "B3LYP-D4_harmonic_wavenumbers_cm⁻¹": "30i 63 83 87 101 102 115 131 135 141 145 154 158 166 172 224 229 297 328 343 361 375 403 404 505 511 523 545 546 564 571 583 583 1194 1197 1200 1582 1586 1586 1587 1588 1590 1591 1592 1594 3450 3451 3452 3560 3560 3562 3564 3564 3565 3755 3755 3756 3832 3832 3833", "B3LYP-D4_atoms_Å": "Co 0.000 0.000 0.000; N -1.813 1.016 -0.511; H -2.238 1.489 0.290; H -1.664 1.735 -1.225; H -2.523 0.381 -0.886; N -1.051 -1.810 0.499; H -1.306 -2.356 -0.327; H -0.489 -2.428 1.090; H -1.920 -1.633 1.010; N 0.412 -0.640 -1.998; H 0.525 0.152 -2.637; H 1.277 -1.185 -2.060; H -0.330 -1.224 -2.391; O 1.195 1.812 -0.176; O -0.196 0.606 2.101; O 1.938 -0.865 0.573; H 0.707 2.637 -0.332; H -1.101 0.769 2.412; H 2.181 -0.705 1.499; H 2.008 -1.826 0.456; H 0.298 1.411 2.324; H 1.891 1.795 -0.851", "forms_compared_with_outer_waters": {"about": "Each is from its own search, and as DFT left it. Their free energies are by ωB97M-V and the learned potential's vibrations, and are unsure by about 10 kJ/mol. ", "forms": [{"form": "[Co(NH₃)₃(H₂O)₃]²⁺", "spin": "quartet", "shape": "octahedral", "donors": {"NH₃": 3, "H₂O": 3}, "free_energy_kJ_per_mol": 0}, {"form": "[Co(NH₃)₃(H₂O)₃]²⁺", "spin": "doublet", "shape": "octahedral", "donors": {"NH₃": 3, "H₂O": 3}, "free_energy_kJ_per_mol": 35}]}, "its_clusters_with_outer_waters": [{"hydrogen_bonds_given_to_the_outer_waters": 9, "hydrogen_bonds_taken_from_them": 3, "ωB97M-V_charge_on_them_e": 0.31, "B3LYP-D4_bonds_to_the_centre_Å": {"NH₃": [2.155, 2.159, 2.162], "H₂O": [2.164, 2.18, 2.211]}, "ωB97M-V_chemical_potential_less_that_with_no_outer_waters_kJ_per_mol": -5.4}], "the_first_cluster's_B3LYP-D4_atoms_Å": "Co 0.000 0.000 0.000; N -1.594 1.445 -0.114; H -2.331 1.260 0.570; H -1.245 2.388 0.081; H -2.048 1.479 -1.030; N -1.403 -1.585 0.440; H -2.089 -1.706 -0.308; H -0.953 -2.493 0.571; H -1.927 -1.378 1.296; N 0.004 -0.527 -2.093; H -0.906 -0.416 -2.545; H 0.672 0.034 -2.628; H 0.276 -1.504 -2.220; O 1.480 1.558 -0.259; O 0.095 0.390 2.175; O 1.699 -1.358 0.156; H 1.110 2.455 -0.066; H -0.810 0.270 2.575; H 2.007 -1.469 1.084; H 1.512 -2.261 -0.212; H 0.427 1.270 2.466; H 1.867 1.587 -1.171; O 2.306 -1.041 2.789; H 2.365 -1.620 3.563; H 1.413 -0.618 2.808; O 3.434 1.292 1.687; H 3.197 0.460 2.150; H 2.788 1.343 0.942; O 1.375 2.742 2.915; H 2.247 2.366 2.654; H 1.461 3.021 3.839; O 0.325 3.858 0.646; H 0.706 4.716 0.408; H 0.676 3.652 1.543; O 2.575 1.302 -2.720; H 3.197 1.981 -3.020; H 3.134 0.552 -2.389; O 5.611 0.366 0.239; H 4.900 0.773 0.793; H 6.109 1.115 -0.123; O -3.980 2.078 2.365; H -4.510 1.948 1.562; H -3.441 2.862 2.174; O 3.520 -3.230 -2.709; H 4.264 -3.828 -2.540; H 3.779 -2.368 -2.299; O 3.812 -0.784 -1.513; H 3.075 -0.940 -0.873; H 4.544 -0.418 -0.960; O -2.629 -0.505 5.798; H -2.660 -1.448 6.025; H -1.869 -0.163 6.295; O -2.373 -0.088 3.056; H -2.965 0.664 2.825; H -2.475 -0.225 4.025; O 1.279 -3.656 -1.177; H 2.090 -3.616 -1.744; H 1.340 -4.496 -0.699"}], "run_times": ["a search by a learned potential (OrbMol-v2, with a cheap continuum), with single points by B3LYP-D4 in C-PCM water in PySCF, 8 runs (3 to 24 atoms): 18 to 300 s each on 8 vCPUs (AMD EPYC, Intel Xeon).", "relaxation of the likeliest forms by B3LYP-D4 in C-PCM water, in PySCF, 7 runs (16 to 24 atoms): 183 to 1,307 s each on 8 vCPUs (AMD EPYC, Intel Xeon).", "a search by a learned potential (OrbMol-v2, with a cheap continuum), with single points and forces by B3LYP-D4 in C-PCM water in PySCF, 3 runs (22 to 24 atoms): 349 to 394 s each on 8 vCPUs (AMD EPYC, Intel Xeon).", "relaxation of the likeliest forms by B3LYP-D4 in C-PCM water, in PySCF, 2 runs (3 to 4 atoms): 17 to 23 s each on 4 vCPUs (AMD EPYC).", "vibrations by B3LYP-D4 in C-PCM water, in PySCF, 2 runs (3 to 4 atoms): 5 to 7 s each on 4 vCPUs (AMD EPYC).", "def2-TZVPD single points in PySCF, in four functionals in SMD water, and in ωB97M-V also in C-PCM and a vacuum, 15 runs (3 to 22 atoms): 11 to 703 s each on 4 vCPUs (AMD EPYC, Intel Xeon).", "vibrations by B3LYP-D4 in C-PCM water, in PySCF, 6 runs (15 to 22 atoms): 137 to 540 s each on 16 vCPUs (AMD EPYC, Intel Xeon).", "a search of outer waters by a learned potential (OrbMol-v2, with a cheap continuum), 6 runs (40 to 58 atoms): 514 to 1,129 s each on 32 vCPUs (AMD EPYC, Intel Xeon).", "relaxation with outer waters by B3LYP-D4 in C-PCM water, in PySCF, 6 runs (40 to 58 atoms): 252 to 1,858 s each on 16 vCPUs (AMD EPYC).", "def2-TZVPD single points in PySCF, in three functionals in SMD water, 3 runs (57 to 58 atoms): 1,683 to 1,958 s each on 16 vCPUs (AMD EPYC, Intel Xeon).", "vibrations with outer waters by B3LYP-D4 in C-PCM water, in PySCF, 9 runs (40 to 58 atoms): 763 to 2,637 s each on 32 vCPUs (AMD EPYC, Intel Xeon).", "def2-TZVPD single points in PySCF, in three functionals in SMD water, 3 runs (40 atoms): 663 to 699 s each on 8 vCPUs (AMD EPYC)."]}